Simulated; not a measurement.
{"formula": "Sr2GdCu2RuO8", "space_group": "P4/mbm", "property": "lattice thermal conductivity", "of": {"temperature_K": 300}, "method": {"name": "the phonons' Boltzmann equation with three-phonon, four-phonon and isotope scattering but none by electrons or spins, and wave-like tunnelling between branches, on forces from r²SCAN", "program": "The DFT code, phono3py 4.13 and FourPhonon 1.3, with our own scripts for the force constants", "known_error": "In our test on six metals, against the lattice's part in published calculations that have the electrons' scattering, three came within 15% and three were about 2 to 4 times too high, and four carbides and nitrides that we checked for their high values were 4 to 9 times too high."}, "notes": ["The crystal is taken as perfectly ordered, and any mixing of its elements on one kind of site, as in a solid solution, would usually lower the conductivity, and greatly if their masses differ widely.", "The conductivity is a mean over directions, for the perfect lattice as it is at 0 K, whether or not that survives to this temperature.", "The force constants were fitted to the forces in 50 randomly displaced supercells, without the long-range forces of Born charges, which need a gap.", "In r²SCAN the crystal has no gap, or one of under 0.1 eV. Heat that electrons carry, which is most of a good metal's, is left out, and so is their scattering of phonons. In our test, InAs, InSb and black phosphorus, whose calculated gaps are under 0.1 eV, came within 13% of their measured conductivities. Cu, TiC and θ-TaN came within 15% of the lattice's part in published calculations that have that scattering, but W was 4 times as high. Al was about 2 to 3.5 times as high as published even without it. TiN, HfN, TaC and NbC, which were checked for their high values, were 4 to 9 times as high as published lattice parts.", "The strongest bonds set the cubic forces' share, which says little of a loosely held atom.", "The carriers' medians are weighted by the heat that each mode carries, and that of the free path needn't be the product of the other two. These medians follow whichever modes still carry the heat, so more scattering can raise them.", "Branches are counted from the lowest at each wavevector.", "The phonons' mesh has 243 wavevectors, and a listed mode's share of the heat is that of all its equivalent wavevectors together. The modes nearest Γ also stand for the longer waves that the mesh misses, so their shares, and those of the lowest frequencies, depend on the mesh.", "Tunnelling between branches is in the conductivity, and is left out of the shares of the heat and of the medians.", "An element's sites are numbered in the order in which the structure lists them.", "The heat capacity and the diffusivity too are the vibrations' alone.", "The supercells' electrons are smeared by 0.2 eV, which weakens any anomaly that comes from the Fermi surface.", "Wavevectors q are in the reciprocal axes of the conventional cell.", "The remaining notes are on the crystal's structure and ground state.", "r²SCAN binds monovalent Cu in oxides too weakly against divalent Cu and the metal, by about 0.1 eV for each Cu atom in our test against measurement. So it makes Cu₂O unstable against CuO and Cu, though the real one is stable.", "Without a U, r²SCAN can turn an insulating oxide or halide with moments into a metal.", "r²SCAN can give a metal moments that are too large, or that the real one lacks, and can choose the wrong order."], "caution": "Some of these results are doubtful; see the notes after them.", "values": {"conductivity_W_per_m_K": 3.5, "conductivity_by_axis_W_per_m_K": {"a": 4.2, "b": 4.2, "c": 2.1}, "isotopically_pure_conductivity_W_per_m_K": 3.5, "conductivity_in_100_nm_grains_W_per_m_K": 3.0, "conductivity_by_axis_within_one_100_nm_grain_W_per_m_K": {"a": 3.6, "b": 3.6, "c": 1.7}, "frequency_below_which_heat_is_carried_in_100_nm_grains_cm-1": {"50%": 105, "90%": 446}, "percent_of_heat_by_the_lowest_three_branches_in_100_nm_grains": 36, "lattice_thermal_diffusivity_mm2_per_s": 1.2, "isochoric_heat_capacity_MJ_per_m3_K": 2.83, "heat_carriers": {"median_free_path_nm": 6.9, "median_speed_km_per_s": 2.9, "median_lifetime_ps": 2.7, "percent_of_heat_capacity_that_carries_half_the_heat": 2.0}, "frequency_below_which_heat_is_carried_cm-1": {"50%": 76, "90%": 379}, "percent_of_heat_by_frequency_cm-1": {"0 to 100": 57, "100 to 200": 15, "200 to 300": 14, "300 to 400": 4, "400 to 500": 2, "500 to 600": 6, "over 600": 1}, "percent_of_heat_by_branch": {"1": 14, "2": 18, "3": 11, "4": 2, "5": 8, "6": 1, "7 to 84": 46}, "modes_that_carry_the_most_heat": [{"branch": 3, "at": "q = (1/9, 0, 0)", "equivalent_wavevectors": 4, "frequency_cm-1": 45, "speed_km_per_s": 6.3, "lifetime_ps": 14, "percent_of_heat": 6.1}, {"branch": 2, "at": "q = (1/9, 0, 0)", "equivalent_wavevectors": 4, "frequency_cm-1": 25, "speed_km_per_s": 3.6, "lifetime_ps": 28, "percent_of_heat": 3.8}, {"branch": 5, "at": "q = (1/9, 0, 1/3)", "equivalent_wavevectors": 8, "frequency_cm-1": 62, "speed_km_per_s": 4.8, "lifetime_ps": 5.8, "percent_of_heat": 3.3}, {"branch": 5, "at": "q = (0, 0, 1/3)", "equivalent_wavevectors": 2, "frequency_cm-1": 51, "speed_km_per_s": 5.0, "lifetime_ps": 14, "percent_of_heat": 3.0}, {"branch": 2, "at": "q = (1/9, 0, 1/3)", "equivalent_wavevectors": 8, "frequency_cm-1": 40, "speed_km_per_s": 3.1, "lifetime_ps": 11, "percent_of_heat": 2.7}, {"branch": 1, "at": "q = (1/9, 0, 1/3)", "equivalent_wavevectors": 8, "frequency_cm-1": 36, "speed_km_per_s": 3.0, "lifetime_ps": 10, "percent_of_heat": 2.4}, {"branch": 1, "at": "q = (1/9, 0, 0)", "equivalent_wavevectors": 4, "frequency_cm-1": 19, "speed_km_per_s": 2.8, "lifetime_ps": 28, "percent_of_heat": 2.3}, {"branch": 3, "at": "q = (1/9, 1/9, 0)", "equivalent_wavevectors": 4, "frequency_cm-1": 62, "speed_km_per_s": 6.0, "lifetime_ps": 5.4, "percent_of_heat": 1.9}], "heat_capacity_weighted_anharmonic_linewidth_percent_of_frequency": 3.9, "cubic_forces_at_classical_thermal_displacements_percent_of_harmonic": 18, "four_phonon_percent_of_heat_carrying_phonons_scattering": 13, "tunnelling_percent_of_conductivity": 18}, "structure": {"cell": {"a": 5.413, "c": 11.578}, "sites": [["Sr", "4f", 0, 0.5, 0.1917], ["Gd", "2c", 0, 0.5, 0.5], ["Cu", "4e", 0, 0, 0.3577], ["Ru", "2a", 0, 0, 0], ["O", "4e", 0, 0, 0.1667], ["O", "4g", 0.1848, 0.6848, 0], ["O", "8k", 0.2506, 0.7506, 0.3719]], "relaxed_in": "r²SCAN", "starting_structure": "a calculated one from the Materials Project"}, "ground_state": {"method": "r²SCAN", "program": "dft", "energy_above_hull_meV_per_atom": 6, "magnetic_order": "ferrimagnetic", "kind_of_order_is_decided_in_this_method": false}, "notes_on_the_results": {"notes": ["The forces are those of the ferrimagnetic state that was calculated, at 0 K. Its spins then have less symmetry than the crystal, so the fit averages the force constants over their domains, and misses the harmonic forces by 1.7%. Heat that the spins carry is left out, and so is their scattering of phonons. That scattering would lower the lattice's part, above all where the spins are disordered.", "The conductivity would be 14% higher without four-phonon scattering, and unchanged in the relaxation-time approximation.", "Our own correction for the longest sound waves, which phono3py's mesh samples poorly, gives 10% of the conductivity.", "The grains' walls are taken to scatter every phonon. The conductivity in grains includes 0.61 W/(m K) of tunnelling, which was calculated again with the walls' scattering added to the modes' widths. The values by axis within one grain include tunnelling.", "Tunnelling isn't calculated again for the mean values without four-phonon scattering and with one isotope of each element, but is held at 0.61 W/(m K).", "By the fitted force constants, the lowest optical mode at Γ is 67 cm⁻¹, moving the atoms mostly perpendicular to c, with 37% of its kinetic energy on Gd, 23% on Ru, 17% on Sr and 15% on O; and the lowest mode of the waves that double the cell, at Z, is 38 cm⁻¹, moving the atoms mostly perpendicular to c, with 44% of its kinetic energy on Gd, 26% on Cu, 16% on O (14% on O3) and 14% on Sr. Under 40 cm⁻¹ the fit can be off by tens of cm⁻¹, and can hide a weak instability. A mode can be low because its atoms are heavy, so these shares needn't show which atom is held most loosely.", "A separate calculation of its harmonic spectrum, by frozen waves, found no imaginary mode at its own wavevectors.", "The remaining notes are on the crystal's structure and ground state.", "Learned potentials relaxed some other structures of this formula and put them higher, and DFT didn't calculate them, so one may still be lower.", "The magnetic order is undecided, since the lowest states are too close to rank with confidence.", "The ground state leaves out spin–orbit coupling, which is strong on Ru, and can change or remove the moments, and with them the order and any gap."]}, "run_times": {"this_property": ["Drawing of randomly displaced supercells: 3 s on 4 vCPUs (Intel Xeon).", "r²SCAN single point, 54 runs (spin-polarised): from 78 s (84 atoms, 16 k-points) to 8.1 min (140 atoms, 3×3×3 k-mesh) on 16 vCPUs (AMD EPYC), summing to 3.1 h.", "phono3py and FourPhonon, phonon Boltzmann transport with three-phonon scattering and randomly sampled four-phonon processes, after a fit of force constants to given forces (28 atoms, 243 three-phonon q-points): 3.6 min on 16 vCPUs (Intel Xeon).", "Together these used 50 vCPU-hours."]}}